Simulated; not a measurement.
{"formula": "SmH3", "space_group": "P-3c1", "property": "Seebeck coefficient against doping and temperature", "of": {"carriers": "holes"}, "method": {"name": "Boltzmann equation at a constant relaxation time, on r²SCAN's bands with spin–orbit coupling", "program": "VASP 6.6.1 and BoltzTraP2 26.3.1", "known_error": "In our tests on six undoped semimetals at 300 K, it had the wrong sign in four, and missed the measured coefficients by 9 to 177 μV/K. In later tests with our DFT code on ScAs and WSi₂, whose bands overlap by over 1 eV, it had the right signs, and missed their small coefficients by up to 7 μV/K. In our tests on 18 doped crystals with gaps under 1 eV in r²SCAN, it missed 76 measured coefficients by 24 μV/K in the median, and nine in ten by under 100."}, "notes": ["The bands are VASP's, with its own PAW files, since our DFT code can't give spin–orbit coupling with the PAW files that we made to hold 4f in the core. So their gap without the coupling can differ from the ground state's.", "BoltzTraP2 interpolated the bands from 76 k-points that symmetry leaves distinct, and misses further points near the edges by about 1 meV.", "The undoped values hang on the gap, and the coefficient above all on the assumption that electrons and holes have the same relaxation time.", "Each mass is that of one parabolic band with as many holes and the same conductivity or Seebeck coefficient. Those are of the holes alone, and count the undoped crystal's own among them.", "The values without an axis are for grains of all orientations side by side.", "While one sign of carrier conducts, the coefficient depends on how the relaxation time changes with energy, and not on its length. The second set of values has scattering in proportion to the density of states, which in doped crystals missed measurements by more, nearly always falling short, and sometimes had the wrong sign.", "The highest power factor is sought among the dopings of 10¹⁷ to 10²¹ per cm³ that give the coefficient the carriers' own sign, and leave the Fermi level within 0.5 eV of the gap.", "Doping only moves the Fermi level in the static crystal's bands, which is crude at 10²¹ per cm³. Phonon drag and polarons are left out, and whether the crystal can be so doped or so heated isn't calculated.", "The remaining notes are on the crystal's structure and ground state.", "Sm is calculated as trivalent, with its 4f electrons held in the core, so their moment and levels are left out. Its PAW file is pslibrary's, regenerated with an added f projector that was set by agreement with VASP.", "Sm's empty 4f level may really lie below the conduction band, and narrow the gap."], "caution": "Some of these results are doubtful; see the notes after them.", "values": {"net_doping_per_cm3": [1e+18, 1e+19, 1e+20, 1e+21], "seebeck_coefficient_microvolt_per_K": {"300 K": [277, 171, 48, null], "600 K": [60, 186, 92, null], "900 K": [34, 104, 126, null]}, "seebeck_coefficient_with_scattering_by_density_of_states_microvolt_per_K": {"300 K": [256, 132, 29, null], "600 K": [100, 162, 59, null], "900 K": [70, 110, 84, null]}, "seebeck_coefficient_by_axis_microvolt_per_K": {"a": {"300 K": [270, 171, 49, null], "600 K": [44, 181, 93, null], "900 K": [19, 93, 127, null]}, "c": {"300 K": [289, 170, 48, null], "600 K": [91, 195, 91, null], "900 K": [61, 125, 124, null]}}, "conductivity_over_relaxation_time_1e18_per_ohm_m_s": {"300 K": [0.098, 0.81, 7.7, null], "600 K": [0.59, 0.98, 7.6, null], "900 K": [1.6, 1.8, 7.5, null]}, "conductivity_over_relaxation_time_by_axis_1e18_per_ohm_m_s": {"a": {"300 K": [0.093, 0.76, 7.2, null], "600 K": [0.57, 0.92, 7.2, null], "900 K": [1.6, 1.7, 7.1, null]}, "c": {"300 K": [0.11, 0.92, 8.7, null], "600 K": [0.62, 1.1, 8.5, null], "900 K": [1.7, 1.9, 8.4, null]}}, "undoped_seebeck_coefficient_microvolt_per_K": {"300 K": 45, "600 K": 31, "900 K": 24}, "undoped_seebeck_coefficient_with_scattering_by_density_of_states_microvolt_per_K": {"300 K": 118, "600 K": 80, "900 K": 64}, "undoped_seebeck_coefficient_by_axis_microvolt_per_K": {"a": {"300 K": 21, "600 K": 13, "900 K": 10}, "c": {"300 K": 90, "600 K": 63, "900 K": 52}}, "undoped_conductivity_over_relaxation_time_1e18_per_ohm_m_s": {"300 K": 0.053, "600 K": 0.57, "900 K": 1.6}, "undoped_conductivity_over_relaxation_time_by_axis_1e18_per_ohm_m_s": {"a": {"300 K": 0.052, "600 K": 0.56, "900 K": 1.6}, "c": {"300 K": 0.056, "600 K": 0.6, "900 K": 1.7}}, "undoped_carriers_of_each_sign_per_cm3": {"300 K": 3.7e+17, "600 K": 4.1e+18, "900 K": 1.2e+19}, "fermi_level_below_the_valence_band_top_eV": {"300 K": [-0.04, 0.03, 0.22, null], "600 K": [-0.05, 0.0, 0.21, null], "900 K": [-0.05, -0.02, 0.19, null]}, "conductivity_mass_in_electron_masses": {"300 K": [0.35, 0.35, 0.36, null], "600 K": [0.35, 0.35, 0.37, null], "900 K": [0.36, 0.36, 0.38, null]}, "seebeck_mass_in_electron_masses": {"300 K": [0.34, 0.35, 0.35, null], "600 K": [0.35, 0.35, 0.35, null], "900 K": [0.35, 0.35, 0.36, null]}, "highest_power_factor_over_relaxation_time_1e10_W_per_m_K2_s": {"300 K": 2.5, "600 K": 6.8, "900 K": 12}, "doping_at_that_power_factor_per_cm3": {"300 K": 2e+19, "600 K": 6e+19, "900 K": 1e+20}, "seebeck_coefficient_at_that_power_factor_microvolt_per_K": {"300 K": 129, "600 K": 122, "900 K": 116}, "gap_of_these_bands_eV": 0.15}, "structure": {"cell": {"a": 6.533, "c": 6.801}, "sites": [["Sm", "6f", 0.3371, 0, 0.25], ["H", "2a", 0, 0, 0.25], ["H", "4d", "1/3", "2/3", 0.1855], ["H", "12g", 0.0302, 0.3513, 0.9081]], "relaxed_in": "r²SCAN", "starting_structure": "a calculated one from the Materials Project"}, "ground_state": {"method": "r²SCAN", "program": "our DFT code", "energy_above_hull_meV_per_atom": 0, "magnetic_order_without_4f_moments": "none"}, "notes_on_the_results": {"notes": ["The undoped crystal's own electrons and holes change the coefficient by 10 μV/K or more up to 10¹⁸ per cm³ at 300 K, up to 10¹⁹ at 600 K and up to 10¹⁹ at 900 K, and the second set's often at heavier doping and lower temperature too. Those values hang on the gap, and on giving electrons and holes the same relaxation time. r²SCAN usually makes a gap too narrow. In our DFT code and without spin–orbit coupling, HSE06 gives these bands a gap of 0.43 eV.", "The bands have a gap of 0.15 eV, against a gap of 0.15 eV without spin–orbit coupling. A narrow gap or an overlap can change much with the method, and these results with it. The 4f electrons of Sm are held in the core. That leaves out their moments, which would scatter the carriers, and their levels, which may lie in the gap and trap them.", "Within 0.3 eV of their top, the valence bands have maxima at Γ (one valley).", "A null Seebeck coefficient at one doping is where the Fermi level would lie over 0.5 eV beyond the gap, which wasn't calculated.", "The remaining notes are on the crystal's structure and ground state.", "In r²SCAN, a gap as narrow as this crystal's is often half the real one, or less."]}, "run_times": {"this_property": ["VASP, r²SCAN single point, 2 runs (24 atoms): 87 s (18 k-points, light settings) and 3.5 min (5×5×5 k-mesh) on 4 vCPUs (AMD EPYC).", "VASP, r²SCAN single point with band energies (24 atoms, 5×5×5 k-mesh, bands at 77 k-points): 3.3 min on 16 vCPUs (Intel Xeon).", "VASP, r²SCAN+SOC single point with band energies, 3 runs (24 atoms, 5×5×5 k-mesh): from 13 min (bands at 27 k-points) to 15 min (bands at 46 k-points) on 16 vCPUs (AMD EPYC), summing to 41 min.", "BoltzTraP2, band interpolation and Boltzmann transport (24 atoms, 4 bands, 76 irreducible k-points): 3 s on 4 vCPUs (AMD EPYC).", "BoltzTraP2, band interpolation and search for valleys (24 atoms, 4 bands, 76 irreducible k-points): 2 s on 4 vCPUs (AMD EPYC).", "Together these used 12 vCPU-hours."]}}